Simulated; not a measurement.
{"formula": "La3CuSnS7", "space_group": "P6_3", "property": "pair of antisites", "of": {"defect": "Cu and Sn on each other's sites", "charge": 0}, "method": {"name": "r²SCAN supercell, relaxed in a fixed cell", "program": "dft", "known_error": "It wasn't checked against measurement; in our tests larger cells changed it by up to 0.52 eV, and may change it by more where the two atoms aren't neighbours or leave their sites."}, "notes": ["Two nearby atoms of unlike elements, from among Cu, La and Sn, were exchanged in a supercell of 72 atoms that repeats every 10.3 Å, and all atoms were relaxed in the fixed cell.", "Only the neutral defect was calculated, though in a crystal with a gap a charged one may cost less.", "The values leave out spin–orbit coupling.", "The remaining notes are on the crystal's structure and ground state.", "r²SCAN puts Cu's and Ag's filled d levels too high, so such a compound's gap is typically 0.6 to 1.1 eV too narrow, and can close."], "structure": {"cell": {"a": 10.334, "c": 6.137}, "sites": [["La", "6c", 0.1352, 0.3569, 0], ["Cu", "2a", 0, 0, 0.0492], ["Sn", "2b", "1/3", "2/3", 0.4246], ["S", "2b", "1/3", "2/3", 0.8091], ["S", "6c", 0.0917, 0.5743, 0.2602], ["S", "6c", 0.0962, 0.2489, 0.5345]], "relaxed_in": "r²SCAN", "starting_structure": "a calculated one from the Materials Project"}, "values": {"energy_to_exchange_two_nearby_atoms_eV": 2.58}, "ground_state": {"method": "r²SCAN", "program": "dft", "energy_above_hull_meV_per_atom": 0, "magnetic_order": "none"}, "notes_on_the_results": {"notes": ["The cheapest pair that stays exchanged is Cu–Sn (6.40 Å), whose exchange takes 2.58 eV.", "The mean distance to the atoms that were nearest to each site goes from 2.25 to 2.42 Å with Sn on Cu's site (3 S) and from 2.39 to 2.33 Å with Cu on Sn's site (4 S). The distances that shorten by 0.4 Å or more, to under 3.6 Å, are 1 Cu–Sn from 3.07 to 2.52 Å, 3 Cu–La from 3.83 to 3.42 Å, 1 Cu–Cu from 3.07 to 2.66 Å and 3 S–Sn from 3.73 to 3.00 Å. One Sn atom moves by 0.9 Å.", "The crystal's gap in r²SCAN is 2.11 eV, and the swap leaves 6.0 electrons in it, about 0.5 eV above the valence band, and 2.0 empty states in it, about 1.1 eV above the valence band.", "A learned potential (PET-OMat) gave DFT its first guesses, and found no other low minimum by pushing the atoms around this pair, leaving aside any in which it goes back. Also relaxed: Cu–Sn (6.02 Å), 0.11 eV higher; Cu–La (4.25 Å) from a pushed guess, 0.57 eV higher; Cu–La (4.25 Å) from its first guess, 0.67 eV higher; La–Sn (3.83 Å), 1.12 eV higher. Cu–La (3.24 Å) doesn't count, since on relaxing one of the two atoms goes back to its own site. But the exchange of Cu–La (3.24 Å) then leaves another defect, with an atom of Cu 4.2 Å from the nearest Cu site. That takes only about 1.3 eV, on the relaxation's k-points and with no further check, so the crystal may disorder more easily than its swap suggests. A further pair was relaxed only with that potential, which puts Cu–La (4.66 Å) higher, though it can misrank them."]}, "run_times": {"this_property": ["The learned potential PET-OMat, relaxations of a supercell with an antisite pair, 2 runs (72 atoms): 63 s (4 defect positions) and 90 s (2 defect positions) on 16 vCPUs (AMD EPYC).", "r²SCAN relaxation in a fixed cell, 8 runs (72 atoms, 4 k-points): from 22 s (5 steps) to 2.5 min (26 steps) on 16 vCPUs (AMD EPYC), summing to 6.8 min.", "r²SCAN single point, 16 runs (72 atoms): from 21 s (4 k-points, spin-polarised) to 64 s (18 k-points) on 16 vCPUs (AMD EPYC), summing to 10 min.", "r²SCAN single point, 2 runs (24 atoms): 13 s (12 k-points) and 29 s (54 k-points) on 4 vCPUs (AMD EPYC).", "Together these used 5.2 vCPU-hours.", "Its runs, timed or not, include those on the perfect crystal."]}}